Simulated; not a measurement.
{"step": "CNH2* → NH2* + C*", "face": "Cu(111)", "about": "Part of a network of reactions for the thermal atomic layer deposition of Cu on itself. The slab was cut from the crystal at rev-vdW-DF2's lattice (a = 3.608 Å), and is 6.2 Å thick, with its lowest 50% of atoms held. In rev-vdW-DF2's tests of this slab with Cl, CO and an adatom, a finer k-mesh than the energies' moved an energy of adsorption by up to 0.02 eV (1.4%), a wider cell (where the site was the same) by 0.03 eV (2.2%), and more held layers by 0.04 eV (3.0%), where the percentages are of those energies' mean size.", "method": "Plane-wave PAW DFT in our DFT code. rev-vdW-DF2 made the structures and vibrations, from starts that learned potentials proposed, and r²SCAN+rVV10, optB88-vdW and RPBE are single points on those structures. optB88-vdW is close kin to rev-vdW-DF2, so their agreement shows little, and RPBE has no dispersion, so it binds large fragments too weakly. A star marks what is adsorbed. Each fragment is alone in its cell on a clean face, where a film that grows is crowded and rough. Energies are electronic, with no zero-point energy unless they say so. The slab is Cu64, with its lowest 32 atoms held, in a cell of 0.90 nm² by 22.5 Å, with a dipole correction. Its k-mesh is 2×2 shifted for structures and 4×4 shifted for energies, which are extrapolated from a Gaussian smearing of 0.2 eV. Each energy had a search for lower electronic states. rev-vdW-DF2's also tested for a magnet, and the other methods have spin only where it found one. Wavenumbers are with the slab held still, so by the reduced mass the stretch of a bond to one of its atoms is too low, by up to about half where that atom is much the lighter. Reactants and products are each at their lowest found, and apart, from runs that aren't among those timed here. Atoms count as bonded within 1.22 times the sum of their covalent radii plus 0.1 Å, and hollows of different stacking aren't told apart.", "search": "The learned potential PET-MAD began 18 scans and 40 guesses with the bonds half made, and refined the lowest, which it also tried at 24 other places. Another learned potential climbed from 32 copies of the lowest tops. DFT tried 4 of the lowest paths, and a lower one may exist. Moves between sites and conformers are taken to be faster than the step. One calculator jumped between all these structures, which is the likely cause of any warning on its trajectory's energy.", "known_errors": ["Against 15 barriers of small molecules on Ru, Rh, Ir and NiAl, derived from measurements (three are those of functionals that match molecular beams, one of them RPBE), the mean absolute error was 0.41 eV (46% of the mean size) in rev-vdW-DF2, 0.50 (55%) in r²SCAN+rVV10, 0.35 (39%) in optB88-vdW and 0.16 (18%) in RPBE. On average rev-vdW-DF2 put the 7 from the gas 0.56 eV (77%) too low, the 5 splittings on the surface 0.29 eV (31%) too low and the 3 recombinations 0.28 eV (22%) too high. In rev-vdW-DF2, 29 differences between them of over 0.2 eV (0.87 on average) were 58% off, and 86% had the right sign. So rev-vdW-DF2 missed our pass mark (0.2 eV and 25%, with differences under 50% off and 85% right in sign). RPBE met it. Trends between faces are barely tested. No measured case had a halogen, a precursor or a large ligand, or was on Mo or a silicide.", "A random 162 steps were searched again on PET-MAD alone, about three times as hard and from another seed. In rev-vdW-DF2 its top was over 0.1 eV lower (about 14% of a typical barrier) in 24, and that much higher in 11. Only 10 of the lower ones were converged saddles that lead to the products, and those were at most 0.5 eV lower.", "As a test of the program alone, VASP made r²SCAN+rVV10 single points on the same structures for 1099 steps of smaller fragments without spin. Its barriers differed from our DFT code's by a mean 0.004 eV (0.6% of their mean size), and by at most 0.03."], "outcome": "The top is a saddle that was converged on DFT's forces, with a negative curvature along its mode. DFT relaxations from its two sides gave the structures before and after it. Those could stop at 0.05 eV/Å, so either may be a shelf and no true minimum.", "top_above_the_reactants_eV": {"rev-vdW-DF2": 2.39, "r²SCAN+rVV10": 2.33, "optB88-vdW": 2.38, "RPBE": 2.55, "range": "0.22 eV, 9% of their mean size (0.06 eV without RPBE)"}, "reaction_energy_eV": {"rev-vdW-DF2": 1.59, "r²SCAN+rVV10": 1.38, "optB88-vdW": 1.58, "RPBE": 1.78, "range": "0.40 eV, 25% of their mean size (0.21 eV without RPBE)", "signs": "agree"}, "rates": {"about": "By transition-state theory, at kT/h over the highest in free energy of the top and the two sides, with no tunnelling, diffusion or count of equivalent paths. Where two fragments meet, a constant is per site, and is to be multiplied by both coverages. The adsorbate's atoms vibrate harmonically on a rigid slab, with imaginary modes and those under 50 cm⁻¹ raised to that, which understates the entropy of what is loosely bound.", "°C": [200, 300, 400], "forward": {"rev-vdW-DF2_zero_point_change_to_the_top_eV": -0.06, "rev-vdW-DF2_prefactor_over_the_top_at_300_°C_per_s": "2.5e+12", "log10_rate_constant_per_s": {"rev-vdW-DF2": [-12.4, -8.1, -5.0], "r²SCAN+rVV10": [-11.8, -7.6, -4.6], "optB88-vdW": [-12.3, -8.0, -4.9], "RPBE": [-14.2, -9.5, -6.2], "range": [2.4, 1.9, 1.6], "range_without_RPBE": [0.6, 0.5, 0.4]}}, "backward": {"rev-vdW-DF2_zero_point_change_to_the_top_eV": -0.03, "rev-vdW-DF2_prefactor_over_the_top_at_300_°C_per_s": "8.4e+12", "log10_rate_constant_per_s": {"rev-vdW-DF2": [4.7, 6.1, 7.2], "r²SCAN+rVV10": [3.0, 4.8, 6.0], "optB88-vdW": [4.7, 6.1, 7.2], "RPBE": [5.0, 6.4, 7.4], "range": [2.0, 1.6, 1.4], "range_without_RPBE": [1.7, 1.3, 1.2]}}}, "in_rev-vdW-DF2": {"apart": {"CNH2*": "C to 3 Cu", "C*": "C to 3 Cu", "NH2*": "N to 2 Cu"}, "along_the_path": {"before": {"eV_against_the_top_on_the_structures_mesh": -2.43, "parting_C1–N2_Å": 1.33, "bonded": "C to 3 Cu"}, "top": {"eV_against_the_top_on_the_structures_mesh": 0.0, "parting_C1–N2_Å": 2.15, "bonded": "C to 3 Cu; N to 1 Cu"}, "after": {"eV_against_the_top_on_the_structures_mesh": -0.96, "parting_C1–N2_Å": 3.78, "bonded": "C to 4 Cu; N to 2 Cu"}}, "at_the_top": {"bonds_to_the_slab_Å": {"C1–Cu(s)": [1.87, 1.9, 1.92], "N2–Cu(s)": [1.97]}, "own_bonds_Å": {"N2–H3": 1.02, "N2–H4": 1.02}, "bader_charge_e": -0.75, "bader_charges_e": {"C1": -0.52, "N2": -0.98, "H3": 0.38, "H4": 0.37}, "work_function_eV": {"clean": 5.02, "with_it": 4.69}, "d_band_centre_of_the_bonded_atoms_when_clean_eV": -2.44, "largest_move_of_a_slab_atom_Å": 0.17, "wavenumbers_cm-1": "337i 140 325 402 439 470 526 632 697 1483 3351 3466", "structure_Å": "C1 0.00 0.00 1.15; N2 -1.98 0.60 1.76; H3 -2.06 -0.30 2.25; H4 -1.82 1.34 2.45; Cu(s) 0.03 -1.53 0.08; Cu(s) -1.22 0.87 -0.03; Cu(s) 1.36 0.85 0.14"}}, "run_times": ["a search for a fragment's poses with the learned potential PET-MAD (68 atoms): 124 s on 16 vCPUs (Intel Xeon).", "a search for a step's saddles with the learned potential PET-MAD (68 atoms): 901 s on 16 vCPUs (AMD EPYC).", "rev-vdW-DF2 search for a saddle and its ends in our DFT code, with the learned potential PET-MAD choosing the steps, 2 runs (68 atoms): 460 to 1,608 s each on 16 vCPUs (AMD EPYC, Intel Xeon).", "rev-vdW-DF2 relaxation of a slab in our DFT code (64 atoms): 33 s on 16 vCPUs (AMD EPYC).", "rev-vdW-DF2 single point on a slab in our DFT code, with a search for lower electronic states, 3 runs (64 to 68 atoms): 61 to 570 s each on 16 vCPUs (AMD EPYC, Intel Xeon).", "r²SCAN+rVV10 single point on a slab in our DFT code, with a search for lower electronic states, 2 runs (64 to 68 atoms): 156 to 230 s each on 16 vCPUs (AMD EPYC, Intel Xeon).", "optB88-vdW single point on a slab in our DFT code, with a search for lower electronic states, 2 runs (64 to 68 atoms): 48 to 51 s each on 16 vCPUs (AMD EPYC).", "RPBE single point on a slab in our DFT code, with a search for lower electronic states, 2 runs (64 to 68 atoms): 42 to 102 s each on 16 vCPUs (AMD EPYC, Intel Xeon).", "searches for saddles and their ends with a learned potential, and not DFT (68 atoms): 17 s on one shared H100.", "rev-vdW-DF2 force constants of an adsorbate by finite differences in our DFT code (68 atoms): 316 s on 16 vCPUs (AMD EPYC)."]}